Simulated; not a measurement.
{"formula": "Co3Pt2", "space_group": "Fdd2", "property": "electric field gradients and quadrupole couplings", "method": {"name": "r²SCAN", "program": "dft", "known_error": "These runs use the DFT code's usual PAW data, as the ground state did."}, "notes": ["The gradients are for atoms at rest. Vzz is the tensor's principal value of largest size. A coupling is the size of eQVzz/h, for the isotope's tabulated quadrupole moment Q (Stone, IAEA, INDC(NDS)-0833, 2021). A site's number counts its element's sites in the structure's order.", "Spin–orbit coupling is left out, which can move the gradients at and beside Pt. In our tests it moved some heavy elements' by next to nothing, and Bi's in Bi₂Se₃ by over half.", "We haven't compared a gradient at Pt with measurement, so the known error doesn't cover it.", "The gradients are those of the magnetic state, whose order, uneven filling of the orbitals or slight distortion can give a site a gradient or an asymmetry that the structure's symmetry forbids. Where it makes a site's atoms differ, the largest is given. An NQR line leaves out the hyperfine field of that order, which would split it.", "The remaining notes are on the crystal's structure and ground state.", "r²SCAN puts the magnetic metals Cr, Fe and Co too low in energy beside many of their compounds, so one that has been made can seem unstable, most of all where that element is among its competing phases.", "r²SCAN can give a metal moments that are too large, or that the real one lacks, and can choose the wrong order."], "caution": "Some of these results are doubtful; see the notes after them.", "values": {"sites": {"Co1": {"Vzz_1e21_V_per_m2": -3.01, "asymmetry": 0.13, "isotope": "59Co", "quadrupole_coupling_size_MHz": 30.6, "highest_NQR_line_MHz": 6.54}, "Co2": {"Vzz_1e21_V_per_m2": -3.21, "asymmetry": 0.46, "isotope": "59Co", "quadrupole_coupling_size_MHz": 32.6, "highest_NQR_line_MHz": 6.84}, "Pt": {"Vzz_1e21_V_per_m2": -4.44, "asymmetry": 0.29, "Vzz_axis": "at 78° to its shortest bond (to Co)"}}}, "structure": {"cell": {"a": 8.748, "b": 12.684, "c": 4.676}, "sites": [["Co", "8a", 0, 0, 0], ["Co", "16b", 0.0478, 0.1057, 0.4088], ["Pt", "16b", 0.0419, 0.1983, 0.8968]], "relaxed_in": "r²SCAN", "starting_structure": "a calculated one from the Alexandria database"}, "ground_state": {"method": "r²SCAN", "program": "dft", "energy_above_hull_meV_per_atom": 98, "magnetic_order": "ferromagnetic"}, "notes_on_the_results": {"notes": ["By Löwdin's projections in the DFT code, Pt's d orbitals hold 9.07 electrons, and dxy + dx²−y² − (dxz + dyz)/2 − dz² is +0.04, with z along the axis of Vzz. These counts move charge from anions to cations, so they compare only between sites with like neighbours, and to about 0.03 electron. A positive imbalance makes Vzz more positive, but uneven p orbitals, which aren't counted, often outweigh it.", "The gradient at Pt is what is left of large parts that cancel.", "At Co1 and Co2, a coarser mesh of k-points may change the gradient by up to a quarter, or by 0.04 × 10²¹ V/m² where it is small."]}, "run_times": {"this_property": ["r²SCAN single point with electric field gradients (10 atoms, 3,600 k-points, spin-polarised): 9.9 min on 16 vCPUs (Intel Xeon).", "r²SCAN single point with electric field gradients on a coarser k-mesh as a check, 2 runs (10 atoms, 1,500 k-points, spin-polarised): 3.8 to 5.3 min each on 16 vCPUs (Intel Xeon).", "r²SCAN search for the lowest filling of the orbitals with electric field gradients on a coarser k-mesh as a check (10 atoms, 1,500 k-points, spin-polarised): 5.1 min on 16 vCPUs (Intel Xeon).", "r²SCAN single point (10 atoms, 768 k-points, spin-polarised): 2.0 min on 16 vCPUs (AMD EPYC).", "Together these used 7.0 vCPU-hours."]}}